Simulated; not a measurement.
{"property": "core-level binding energies and their shifts (XPS)", "surface": "amorphous SiO₂ with 4.1 F per nm²", "species": "ZrCl4 (zirconium tetrachloride), adsorbed whole. Its Zr is bonded to 1 F of the surface.", "structure_from": "r²SCAN+rVV10 in our DFT code relaxed it, after a search with a learned potential. It's the lowest structure found in which the adsorbate stays whole, and its reactions, which may lead lower, weren't searched for. In that functional it lies at -0.64 eV from the clean slab and the free adsorbate.", "series": ["Core levels after adsorption of the compounds MCl4 on amorphous SiO₂ with 4.1 F per nm², changing the central atom M", "Core levels after adsorption of ZrCl4 on fluorinated SiO₂, changing its form and face", "Core levels after adsorption of ZrCl4 on amorphous SiO₂, changing how the surface is ended"], "slab": "The slab was cut from a glass that the learned potential PET-MAD-S 1.6 quenched from the melt, and that r²SCAN+rVV10 relaxed to zero stress. Its lower part is held, and the cut bonds there are capped with H or OH. That potential chose which silanols to condense, and annealed the top, and r²SCAN+rVV10 then chose among several forms. F took the place of every silanol's OH, and one Si bears two. Here its cell has 54 O, 29 Si, 6 H, 6 F, Zr and 4 Cl in all, on 1.45 nm², which makes 0.69 of the added species per nm². This is one patch of 1.5 nm² of one glass, whose sites differ from each other and from other patches'. It has strained small rings, and hollows about 5 Å deep. Its highest filled level lies at its back. The clean face is metastable, as a rearranged form of a slab of 95 atoms lies about 1.6 eV lower in r²SCAN+rVV10.", "definition": "A binding energy is the energy that takes one electron out of that atom's core shell, with the other electrons relaxed and the nuclei held, as in the main line of an X-ray photoelectron spectrum (XPS). It counts from the clean face's vacuum level, with the substrate's own lines held where they are on the clean face, as spectra are aligned in practice. A measured spectrum counts from the sample's Fermi level, and so lies several eV lower, so it's the distances between the lines here, the substrate's included, that compare with one. A shift is this line less the other, so that a positive one is a higher binding energy. Its initial-state part is the change in the depth of the shell's Kohn–Sham level without a hole, and its final-state part is the rest, which is negative where the hole is better screened. Satellites, multiplets and vibrations are left out.", "method": "Plane-wave PAW DFT in VASP 6.6.1, in r²SCAN, HSE06 and PBEsol, all on that one structure, with a cutoff of 450 eV, real-space projectors, Gaussian smearing of 0.05 eV, the Γ point, and the Coulomb kernel cut off across the vacuum. The PAW files are O, Si_GW, H, F, Zr_sv and Cl_GW. Each energy is the difference of two self-consistent total energies, with and without the hole (ΔSCF). The hole is spherical and has no spin, and the rest of the core is frozen. The runs have no spin. The electron leaves the slab. Our own classical correction turns the thin slab, with a hole in every cell, into a thick solid with one hole. It treats the hole as a charge in a layered dielectric (after Komsa and Pasquarello, Phys. Rev. Lett. 110, 095505, 2013), whose permittivity is the slab's own answer to a field in r²SCAN. With a hole the bands' fillings are held, with few or no empty bands, so VASP's warnings of too few bands and of their order are expected. The energy is minimised until a step gains under 3 meV, or for at most 16 steps (twice, if those still gain over 30), in PBEsol from the ground state's orbitals, and then in each other functional from the last one's. That aims at the state which grows out of the ground state, though where the hole pulls an empty level down, electrons can drift into it. Charges are Bader's, from critic2, and count the hole's own. They're only a rough guide to a shift, since a hole makes its atom's basin swell, and the border between two atoms of one element moves easily. So a species' gain of Bader electrons overstates what the hole draws from the slab, most of all where its atom is bonded to the surface. A bond here is a distance within about 0.4 Å of the sum of two covalent radii.", "scale": "The calculation gives only differences, so each functional is made to match one measured line of each element, which no shift depends on: Zr 3d5/2 at 178.8 eV from the Fermi level in zirconium (as given by the X-Ray Data Booklet), with HSE06 made to match r²SCAN on ZrCl4 gas instead; Cl 2p3/2 at 207.39 eV in HCl gas (as given by Beach, 1985); F 1s at 694.31 eV in HF gas (as given by Beach, 1985); O 1s at 539.9 eV in H2O gas (as given by Ozaki et al., 2016); Si 2p3/2 at 107.1 eV in SiH4 gas (our estimate from the 107.3 eV that Ozaki et al., 2016 give for Si 2p, which we take for the doublet's centre). ", "known_errors": "Our lab check was on OH, water and small molecules on oxides, half of them on TiO₂. r²SCAN missed 14 measured shifts between two lines of one element in one sample by 0.30 eV on average, or 11% of their mean size (HSE06 by 0.31 eV and PBEsol by 0.29 eV), and by 1.1 at most, and had the right sign in 14 of the 14 of 0.2 eV or more. It missed 4 distances between lines of unlike elements by 0.34 eV on average, or 0.16% (HSE06 by 0.26 eV and PBEsol by 0.53 eV), and by 0.5 at most. That met our own marks. It had no case like this one, with such a species on this sort of substrate, so these values' errors may be larger. A transition metal's own line in a compound is less sure: r²SCAN missed 6 measured shifts of Ti, Cr, Fe and Co between gases by 0.45 eV on average, or 18% (HSE06 by 0.30 eV). The scale of Zr is set in a metallic crystal, and carries over to other materials less well. On such scales r²SCAN's binding energies of gases were off from measurements by -0.1 to +0.1 eV for Sn, -1.2 to -0.3 eV for Ti, -1.1 to -0.3 eV for Cr, +0.3 to +0.4 eV for Fe and +0.2 to +0.9 eV for Co (at most 0.3%), and no other element was tested. A distance between such a line and another element's has that error too, and shifts between like compounds should be surer. On the molecules by which we chose the PAW files, r²SCAN's shifts differed on average from those of all-electron PySCF, whose whole core relaxes, by 0.05 eV for Zr (2%; 4 molecules; 0.05 eV in the final-state part alone), 0.09 eV for Cl (3%; 7 molecules; 0.03 eV in the final-state part alone), 0.03 eV for F (3%; 8 molecules; 0.01 eV in the final-state part alone), 0.03 eV for O (2%; 8 molecules; 0.05 eV in the final-state part alone) and 0.18 eV for Si (7%; 6 molecules; 0.11 eV in the final-state part alone). In tests on a few insulators and semiconductors, a line moved by 0.03 eV on average and 0.16 at most with the holes twice as far apart, at the same coverage (21 holes, in PBEsol); by 0.03 eV on average and 0.10 at most with a thicker slab (9 holes, in PBEsol); by 0.01 eV on average and 0.08 at most with a finer k-mesh (15 holes, in PBEsol); by 0.03 eV on average and 0.13 at most with a cutoff of 600 eV and exact projectors (9 holes, in r²SCAN). Between our thin slabs of one compound, the distance of the substrate's own lines from each other varies by up to about 0.4 eV (0.7 in SrTiO₃). No shift of a surface species from a free molecule was checked against measurements, and such a one also has the error of the face's vacuum level. The lines are for this coverage, and include the field of the species in the other cells. In three PBEsol tests outside metals, a quarter of the coverage moved a line by 0.14 to 0.37 eV, or 14 to 27% of the species' change to the vacuum level. A line also depends on its structure: bonds 0.02 Å shorter moved one molecule's Hf 4f by 0.22 eV.", "substrate": {"about": "Its own lines are of a hole on one atom near the clean slab's middle, which is only 5 Å under its outermost atoms, moved by their initial-state shifts to the mean of that element's atoms there.", "binding_energy_eV": {"Si 2p3/2": {"r²SCAN": 109.51, "HSE06": 109.57, "PBEsol": 109.25}, "O 1s": {"r²SCAN": 538.8, "HSE06": 538.8, "PBEsol": 538.77}}, "standard_deviation_of_those_atoms'_levels_in_r²SCAN_eV": {"Si": 0.17, "O": 0.17}, "electronic_permittivity_in_the_slab's_middle_in_r²SCAN": 2.3, "change_of_the_vacuum_level_from_the_clean_face's_in_r²SCAN_eV": 0.08}, "lines": [{"line": "Zr 3d5/2", "atom": "Zr1", "which_is": "Zr in ZrCl4, bonded to 4 Cl, and to F of the surface", "atoms_like_it_with_itself": 1, "bond_lengths_ang": {"Cl": [2.32, 2.33, 2.33, 2.35], "surface F": [2.67]}, "height_over_the_clean_face's_outermost_heavy_atom_ang": 0.3, "binding_energy_eV": {"r²SCAN": 188.7, "HSE06": 188.7, "PBEsol": 188.25}, "shifts": [{"from": "free ZrCl4's Zr bonded to 4 Cl", "eV": {"r²SCAN": -0.66, "HSE06": -0.65, "PBEsol": -0.71}, "initial-state_part_in_r²SCAN_eV": 0.05, "final-state_part_in_r²SCAN_eV": -0.71}], "in_r²SCAN": {"bader_charge_without_and_with_the_hole_e": [2.35, 2.28], "species'_gain_of_bader_electrons_with_the_hole": 0.06, "correction_for_the_hole's_images_already_included_eV": 2.38}}, {"line": "Cl 2p3/2", "atom": "Cl2", "which_is": "Cl in ZrCl4, bonded to Zr", "atoms_like_it_with_itself": 4, "bond_lengths_ang": {"Zr": [2.32]}, "height_over_the_clean_face's_outermost_heavy_atom_ang": 0.9, "binding_energy_eV": {"r²SCAN": 205.23, "HSE06": 205.24, "PBEsol": 205.21}, "shifts": [{"from": "free ZrCl4's Cl bonded to Zr", "eV": {"r²SCAN": -0.77, "HSE06": -0.78, "PBEsol": -0.8}, "initial-state_part_in_r²SCAN_eV": -0.1, "final-state_part_in_r²SCAN_eV": -0.67}], "in_r²SCAN": {"bader_charge_without_and_with_the_hole_e": [-0.57, 0.1], "species'_gain_of_bader_electrons_with_the_hole": 0.05, "range_of_the_like_atoms'_initial-state_shifts_from_this_one_eV": [-0.1, 0.03], "correction_for_the_hole's_images_already_included_eV": 2.41}}, {"line": "F 1s", "atom": "F3", "which_is": "surface F bonded to Si, and to Zr of the species", "atoms_like_it_with_itself": 1, "bond_lengths_ang": {"Si": [1.58], "species Zr": [2.67]}, "height_over_the_clean_face's_outermost_heavy_atom_ang": -0.5, "binding_energy_eV": {"r²SCAN": 693.85, "HSE06": 693.82, "PBEsol": 693.68}, "in_r²SCAN": {"bader_charge_without_and_with_the_hole_e": [-0.85, -0.03], "correction_for_the_hole's_images_already_included_eV": 2.27}}], "agreement_of_the_functionals": {"shifts_whose_sign_they_agree_on": 2, "shifts_whose_sign_they_disagree_on": 0, "their_mean_span": "0.05 eV, or 7% of the shifts' mean size"}, "clean_face's_top_atoms'_binding_energies_in_r²SCAN_eV": ["F bonded to Si, 0.2 Å deep: 693.22"], "structure": {"about": "In Å, with z along the outward normal. The atoms with lines are numbered, and the rest of the species and the slab's nearest atoms follow.", "cell_ang": [[12.048, 0.0, 0.0], [-0.184, 12.041, 0.0], [0.0, 0.0, 23.0]], "atoms": ["Zr1 0.00 0.00 0.00", "Cl2 -2.22 0.25 0.66", "F3 2.54 -0.18 -0.79", "Cl 0.96 -1.07 1.83", "Cl 0.69 2.21 -0.28", "Cl -0.20 -1.19 -2.01", "Si 3.71 -0.19 -1.86", "F 4.38 -1.62 -1.81", "O 3.11 0.08 -3.31", "O 4.84 0.86 -1.41", "F 2.49 -2.94 -0.31", "O -0.34 4.98 -1.41", "F 2.25 4.72 -1.50", "O 2.29 -3.02 -2.88", "F 6.81 -0.54 -0.49", "O 8.90 -1.26 -3.71", "O 7.24 1.99 -0.96", "O 9.12 1.35 -2.61"]}, "run_times": ["the ground state of a slab in VASP, in PBEsol and then r²SCAN and then HSE06, with its answer to a field (100 atoms): 872 s on 16 vCPUs (AMD EPYC).", "a core hole of a slab in VASP, in PBEsol and then r²SCAN and then HSE06, 3 runs (100 atoms): 453 to 645 s each on 16 vCPUs (AMD EPYC, Intel Xeon)."]}